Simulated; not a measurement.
{"material": "amorphous Ga₁₁Sb₁₁Se₅₆.₉Te₂₁.₁", "family": "chalcogenide glasses", "design": {"Ge": 0, "As": 0, "Sb": 11, "Si": 0, "Ga": 11, "chalcogens": {"Se": 73, "Te": 27}}, "nominal_atomic_percent": {"Ga": 11, "Sb": 11, "Se": 56.94, "Te": 21.06}, "method": "One small cell of this glass, which a learned potential quenched from the melt. r²SCAN-D3 in the DFT code relaxed the atoms without spin, in a cell whose volume the potential had set, and HSE06 was run on the result. A gap lies between a cell's highest filled and lowest empty levels at Γ. The gap without tail states leaves about four orbitals per hundred atoms out of each band. The formation energy is from the elements' crystals, with no correction. The quench is many orders of magnitude faster than any real melt's, and the glass has no hydrogen or pores, so a deposited film may be denser or lighter. This composition may crystallise or unmix when it is really melted. In tests r²SCAN-D3 lowered the potential's resting cells by 20 to 75 meV/atom, so the potential's structures are approximate. No glass with Sb and without Ge was compared with measurements. In such selenides this potential has given Sb four Se at 2.72 Å, where measured Ge–Ga–Sb–Se glasses have three at 2.58 Å, so this network may be its artefact.", "check_against_measurements": "None of these values has been checked against measurements.", "atoms_in_the_cell": {"Ga": 9, "Sb": 9, "Se": 46, "Te": 17}, "shows_crystalline_order": false, "formation_energy_ev_per_atom": -0.165, "relaxation": {"converged": true, "steps": 27, "energy_change_ev": -3.182, "largest_force_left_ev_per_angstrom": 0.046}, "structure_from_the_learned_potential": {"cubic_cell_side_angstrom": 13.563, "positions_angstrom": {"Ga": [[1.768, 3.174, 1.944], [2.34, 7.931, 5.736], [5.328, 12.21, 11.694], [1.306, 9.207, 2.422], [3.614, 6.161, 2.896], [2.144, 0.333, 3.098], [4.367, 9.041, 13.542], [5.834, 7.065, 5.641], [6.689, 8.743, 11.026]], "Sb": [[0.322, 5.889, 8.743], [12.251, 8.97, 5.681], [12.285, 3.938, 12.333], [7.658, 10.629, 0.338], [11.205, 0.515, 10.514], [7.911, 2.203, 11.726], [9.359, 8.766, 2.933], [5.043, 3.704, 6.197], [5.07, 2.202, 0.78]], "Se": [[1.752, 7.942, 8.081], [9.965, 5.427, 1.654], [4.602, 8.417, 9.908], [5.417, 1.188, 11.926], [10.243, 1.833, 3.706], [11.071, 1.686, 12.83], [5.834, 5.627, 3.697], [10.039, 9.491, 0.521], [4.786, 11.412, 0.319], [5.297, 5.809, 7.617], [9.135, 11.426, 7.809], [0.314, 13.367, 10.892], [8.076, 8.025, 6.037], [2.006, 5.877, 4.619], [12.973, 3.636, 1.851], [10.123, 5.397, 12.88], [10.69, 11.788, 11.685], [4.582, 2.201, 8.362], [13.425, 13.21, 3.538], [6.614, 4.39, 0.174], [1.211, 4.054, 7.09], [5.465, 5.032, 11.709], [12.486, 12.822, 6.788], [8.273, 7.224, 10.011], [3.05, 8.402, 11.671], [12.538, 10.664, 7.686], [1.036, 9.885, 4.777], [13.109, 7.672, 1.941], [3.286, 12.129, 10.421], [8.55, 0.74, 9.735], [7.317, 10.354, 2.926], [7.312, 11.081, 10.909], [2.319, 1.058, 0.762], [1.464, 11.021, 0.864], [8.589, 13.193, 0.281], [4.463, 9.006, 5.528], [3.659, 8.541, 2.277], [7.462, 2.706, 6.117], [2.382, 2.485, 4.136], [3.674, 12.161, 3.763], [3.012, 4.929, 0.909], [6.899, 4.076, 10.147], [2.117, 5.286, 10.566], [10.873, 10.502, 4.138], [10.948, 3.469, 7.429], [6.557, 8.009, 13.36]], "Te": [[3.263, 0.463, 7.074], [12.195, 3.328, 4.294], [10.018, 13.373, 6.354], [4.231, 11.615, 8.155], [0.543, 2.051, 8.603], [12.211, 7.976, 11.247], [0.56, 6.89, 13.333], [5.377, 0.113, 4.87], [10.154, 8.751, 9.351], [10.815, 4.471, 9.878], [12.818, 12.136, 1.345], [7.186, 10.383, 6.542], [1.644, 2.812, 11.046], [8.615, 3.246, 2.193], [6.961, 0.43, 2.132], [13.012, 10.851, 11.31], [8.933, 4.733, 6.519]]}}, "structure_relaxed_by_dft": {"cubic_cell_side_angstrom": 13.563, "positions_angstrom": {"Ga": [[1.576, 3.402, 1.743], [2.349, 8.195, 5.883], [5.5, 11.967, 11.875], [1.557, 9.42, 2.417], [3.544, 6.352, 3.094], [1.928, 0.616, 2.662], [4.561, 8.931, 0.053], [5.893, 7.105, 5.792], [6.808, 8.654, 10.893]], "Sb": [[0.19, 6.112, 8.728], [12.468, 9.252, 5.583], [12.067, 3.839, 12.328], [7.947, 10.262, 0.41], [10.926, 0.812, 10.035], [7.903, 2.056, 12.129], [9.829, 8.589, 2.974], [4.909, 3.526, 6.305], [5.001, 1.419, 1.179]], "Se": [[1.285, 8.341, 8.035], [9.583, 5.432, 1.61], [4.568, 8.396, 9.867], [5.502, 0.856, 12.214], [10.142, 1.928, 3.234], [11.335, 1.398, 12.605], [5.666, 5.613, 3.89], [10.297, 9.104, 0.439], [5.184, 11.24, 0.557], [5.421, 5.65, 7.683], [9.442, 11.396, 7.918], [0.459, 13.393, 9.924], [8.175, 8.058, 5.948], [1.758, 6.27, 4.642], [12.872, 4.246, 1.829], [9.722, 5.027, 12.852], [10.71, 11.763, 11.012], [4.649, 1.845, 8.522], [13.137, 0.048, 2.866], [5.99, 3.859, 0.624], [1.319, 4.342, 6.922], [4.949, 4.427, 12.1], [12.523, 13.002, 6.221], [8.38, 7.065, 10.022], [3.096, 8.444, 11.746], [12.912, 11.072, 7.444], [1.231, 10.159, 4.714], [13.357, 7.879, 1.943], [3.362, 11.882, 10.838], [8.287, 0.796, 9.923], [7.531, 9.749, 2.922], [7.464, 10.956, 10.959], [2.083, 1.476, 0.347], [1.729, 11.191, 0.806], [8.89, 12.849, 0.506], [4.555, 9.076, 5.842], [3.864, 8.645, 2.374], [7.411, 2.657, 6.117], [2.459, 2.643, 3.806], [3.456, 12.453, 3.395], [2.869, 5.328, 0.92], [6.719, 3.901, 10.625], [2.108, 5.397, 10.472], [10.981, 10.671, 4.078], [10.931, 4.24, 7.078], [6.675, 7.872, 13.233]], "Te": [[3.145, 0.146, 7.401], [12.094, 3.301, 4.095], [10.042, 0.069, 6.822], [4.027, 10.925, 8.618], [0.366, 2.432, 8.297], [12.454, 8.142, 10.94], [0.874, 6.807, 13.503], [4.851, 13.547, 5.182], [10.4, 8.306, 9.137], [10.621, 3.924, 9.76], [12.857, 11.894, 1.048], [7.351, 10.329, 6.96], [1.58, 2.914, 10.735], [8.312, 3.727, 3.009], [7.45, 0.017, 2.382], [13.158, 11.511, 11.375], [8.445, 4.856, 7.001]]}}, "run_times": ["a learned potential's quench at 0.5 K/ps in LAMMPS, 4 melts to a run, 4 runs (399 to 400 atoms): 5,926 to 6,782 s each on 4 vCPUs (AMD EPYC).", "a learned potential's quench of 6 small cells in LAMMPS (81 atoms): 257 s on 4 vCPUs (AMD EPYC).", "r²SCAN-D3 relaxation, 6 runs (81 to 82 atoms): 234 to 875 s each on 16 vCPUs (AMD EPYC, Intel Xeon).", "r²SCAN-D3 single point, 6 runs (81 to 82 atoms): 20 to 32 s each on 16 vCPUs (AMD EPYC, Intel Xeon).", "HSE06 single point, 6 runs (81 to 82 atoms): 55 to 73 s each on 16 vCPUs (AMD EPYC, Intel Xeon)."]}